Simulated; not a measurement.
{"formula": "C7H3BrFNO3", "space_group": "P2_1", "property": "band gap under pressure", "method": {"name": "r²SCAN+rVV10, from cells of slightly less and more volume with the shape and atoms relaxed, at 0 K", "program": "dft", "known_error": "In our tests of r²SCAN on nine mostly stiff crystals without moments, the gap's dE/d ln V was on average 1.0 eV from the measured one and its dE/dP 7 meV per GPa, though a soft crystal's error per GPa can be many times that."}, "notes": ["Its molecules, chains or layers are only weakly bound to one another, so the modulus, and any slope per GPa, is rough.", "The remaining notes are on the crystal's structure and ground state.", "In a crystal of molecules, the gap in r²SCAN+rVV10 was typically 35 to 45% narrower than by G₀W₀ in our tests."], "caution": "Some of these results are doubtful; see the notes after them.", "values": {"gap_slope_with_pressure_meV_per_GPa": -48.2, "gap_slope_with_log_volume_eV": 0.69, "least_direct_gap_slope_with_log_volume_eV": 0.54, "hydrostatic_bulk_modulus_GPa": 14.3}, "structure": {"cell": {"a": 4.853, "b": 6.11, "c": 12.881, "beta": 96.82}, "sites": [["C", "2a", 0.0773, 0, 0.3003], ["C", "2a", 0.0902, 0.71, 0.176], ["C", "2a", 0.0984, 0.0885, 0.7757], ["C", "2a", 0.1113, 0.3815, 0.6497], ["C", "2a", 0.1807, 0.9175, 0.2117], ["C", "2a", 0.1976, 0.177, 0.6887], ["C", "2a", 0.3577, 0.0674, 0.1572], ["H", "2a", 0.1437, 0.1612, 0.328], ["H", "2a", 0.1726, 0.9308, 0.8054], ["H", "2a", 0.3646, 0.0432, 0.0734], ["O", "2a", 0.0655, 0.4618, 0.0404], ["O", "2a", 0.4227, 0.677, 0.0639], ["O", "2a", 0.4813, 0.2174, 0.2041], ["N", "2a", 0.1999, 0.6092, 0.0867], ["Br", "2a", 0.2624, 0.4946, 0.5336], ["F", "2a", 0.3812, 0.0635, 0.6415]], "relaxed_in": "r²SCAN+rVV10", "starting_structure": "a measured one from the Crystallography Open Database"}, "ground_state": {"method": "r²SCAN+rVV10", "program": "dft", "energy_above_hull_meV_per_atom": 501, "band_gap_eV": 2.37, "magnetic_order": "none"}, "notes_on_the_results": {"notes": ["With 2% less and more volume (steps of 0.02 in ln V), and the shape and atoms relaxed, the pressure changes by +0.31 and −0.26 GPa, which is a bulk modulus of 14.3 GPa. Each 1% of volume changes a by 0.51%, b by 0.11% and c by 0.33%, and the angles too.", "The r²SCAN+rVV10 gap changes by −15 meV when squeezed and by +13 meV when stretched, so dE/d ln V is 0.69 eV and dE/dP is −48.2 meV per GPa.", "The least direct gap changes by −11 meV when squeezed and by +10 meV when stretched, so its dE/d ln V is 0.54 eV and its dE/dP is −37.6 meV per GPa.", "A slope of under 1 eV in the volume is within the method's error, so even its sign is unsure.", "The remaining notes are on the crystal's structure and ground state.", "Its volume ends 5% smaller than in the measured structure from which it began. The calculation leaves out thermal and zero-point expansion."]}, "run_times": {"this_property": ["r²SCAN+rVV10 relaxation in a fixed cell, 9 runs (32 atoms, 112 k-points): from 19 s (4 steps) to 1.8 min (8 steps) on 16 vCPUs, summing to 8.6 min.", "r²SCAN+rVV10 single point with band energies, 3 runs (32 atoms): from 15 s (30 k-points, bands at 31 k-points) to 19 s (24 k-points, bands at 31 k-points) on 16 vCPUs (Intel Xeon), summing to 50 s.", "Together these used 2.5 vCPU-hours."]}}